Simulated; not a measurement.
{"formula": "ZrNi2Ga2", "space_group": "P4/nmm", "property": "plasma frequency and Fermi velocity", "method": {"name": "r²SCAN", "program": "The DFT code and BoltzTraP2 26.3.1", "known_error": "In our tests on 28 metals, its plasma frequencies missed the measured ones by 13% in the median and were mostly too high, most of all in the magnets Fe and FeSn, at 1.7 and 2.6 times the measured."}, "notes": ["BoltzTraP2 interpolated the bands from 355 irreducible k-points. The sums over the Fermi surface are at 300 K, without spin–orbit coupling. The plasma frequency is Drude's, unscreened. All electrons are taken to have one mean free path λ, which isn't calculated. Correlations that make electrons heavier are left out.", "These are the figures of the magnetic order that is given, and can change much with that order."], "caution": "The crystal's structure or ground state is in some doubt; see the notes after the results.", "values": {"plasma_frequency_eV": 3.98, "rms_fermi_velocity_1e5_m_per_s": 3.93, "resistivity_times_mean_free_path_1e-16_ohm_m2": 12.8, "lowest_plasma_frequency_eV": 2.36, "highest_plasma_frequency_eV": 4.58, "resistivity_times_mean_free_path_along_best_axis_1e-16_ohm_m2": 9.84, "resistivity_times_mean_free_path_along_worst_axis_1e-16_ohm_m2": 32.1, "spin_polarisation_of_current_percent": 15}, "structure": {"origin_choice": 2, "cell": {"a": 3.835, "c": 10.016}, "sites": [["Zr", "2c", 0.25, 0.25, 0.2599], ["Ni", "2a", 0.75, 0.25, 0], ["Ni", "2c", 0.25, 0.25, 0.6396], ["Ga", "2b", 0.75, 0.25, 0.5], ["Ga", "2c", 0.25, 0.25, 0.8652]], "relaxed_in": "r²SCAN", "starting_structure": "a calculated one from the Alexandria database"}, "ground_state": {"method": "r²SCAN", "program": "dft", "energy_above_hull_meV_per_atom": 89, "magnetic_order": "ferromagnetic", "kind_of_order_is_decided_in_this_method": false}, "notes_on_the_results": {"notes": ["The plasma frequency is 4.58 eV in the ab plane and 2.36 along c, with a root mean square of 3.98.", "The resistivity times λ is 9.84 × 10⁻¹⁶ Ω m² in the ab plane and 32.1 along c, with a harmonic mean of 12.8.", "The mean plasma frequency is 3.02 eV for the majority spin and 2.59 eV for the minority spin, which add in squares. In these sums the two spins have 0.34 and 0.24 states per eV and atom, with root-mean-square velocities of 3.90 and 3.97 × 10⁵ m/s. With one relaxation time, the current's spin polarisation is 15%, in favour of the majority spin.", "The remaining notes are on the crystal's structure and ground state.", "The magnetic order is undecided, since the lowest states are too close to rank with confidence. DFT often gives a metal weak moments that the real one lacks, so this one's may not be real."]}, "run_times": {"this_property": ["r²SCAN single point with band energies, 5 runs (10 atoms, 648 k-points, spin-polarised): from 25 s (bands at 60 k-points) to 45 s (bands at 320 k-points) on 16 vCPUs (Intel Xeon), summing to 2.9 min.", "BoltzTraP2, band interpolation and Boltzmann transport, 3 runs (10 atoms, 19 bands): from 6 s (60 irreducible k-points) to 7 s (355 irreducible k-points) on 4 vCPUs (Intel Xeon), summing to 20 s.", "Together these used 48 vCPU-minutes."]}}